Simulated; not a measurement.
{"formula": "Ru2GaGe", "space_group": "Fm-3m", "property": "optical response and colour of a metal", "method": {"name": "r²SCAN", "program": "dft", "known_error": "In our tests on 21 metals, its reflectance near 633 nm missed the measured one by 4 percentage points in the median, but by 19 to 28 in copper, TiN and AuAl₂, and in an earlier test by 38 in VN."}, "notes": ["The spectrum is that of independent particles, without local fields or spin–orbit coupling. The free electrons' damping isn't calculated, but taken as 0.1 eV. The transitions between bands are smeared by 0.1 eV, and their lifetimes, which would smooth peaks and dips, are left out.", "A reflectance is a flat surface's at normal incidence, and the colour is that of its mirror reflection in daylight. They and ε are means over polarisations. The film is free-standing and has that mean ε, and the sunlight is AM1.5G. The sphere is far smaller than the wavelength, and a value for a range is a mean over photon energy. The dip is the lowest clear local minimum from 390 to 750 nm, and its place is only rough.", "The lowest plasmon is taken as the first energy at which ε₁ rises through zero with an ε₂ under 2, or under 5 if that zero is sharp. The strongest peak of energy loss can lie far higher."], "values": {"unscreened_plasma_energy_of_free_electrons_eV": 7.1, "lowest_plasmon_eV": 1.68, "interband_onset_eV": null, "width_of_clear_window_above_plasmon_eV": 0.0, "reflectance_percent": {"450 nm": 51, "550 nm": 41, "633 nm": 32, "650 nm": 30}, "permittivity_at_633_nm": {"ε1": 7.1, "ε2": 7.8}, "dip_in_reflectance": {"wavelength_nm": 700, "reflectance_percent": 25}, "interband_ε2": {"0.5 eV": 19, "0.75 eV": 5.7, "1 eV": 2.8, "1.25 eV": 1.8, "1.5 eV": 2.2, "2 eV": 7.8, "3 eV": 13, "5 eV": 6.8}, "colour_CIELAB": {"L*": 70, "a*": -4, "b*": -11, "C*": 11}, "sunlight_absorbed_by_an_opaque_piece_percent": 40, "daylight_through_a_10_nm_film_percent": 33, "absorption_of_a_small_sphere_in_water_um2_per_um3": {"400 to 700 nm": 13, "700 to 1350 nm": 12}, "mean_interband_ε2_from_800_to_2500_nm": 4.6}, "structure": {"cell": {"a": 5.997}, "sites": [["Ru", "8c", 0.25, 0.25, 0.25], ["Ga", "4a", 0, 0, 0], ["Ge", "4b", 0.5, 0.5, 0.5]], "relaxed_in": "r²SCAN", "starting_structure": "a calculated one from the Open Quantum Materials Database"}, "ground_state": {"method": "r²SCAN", "program": "dft", "energy_above_hull_meV_per_atom": 1, "magnetic_order": "none"}, "notes_on_the_results": {"notes": ["With the transitions between bands, the lowest plasmon lies at 1.68 eV, where the mean ε₁ rises through zero and ε₂, with the free electrons' part, is 4.6. With such a loss a zero counts only if its width is under a fifth of its energy, and this one's width is 0.29 eV, which depends on the assumed damping.", "Up to 8 eV, the mean ε₂ of the transitions between bands has local peaks of 20 at 2.6 eV and 16 at 3.6 eV. It is already over 1 at 0.3 eV, the lowest energy that is looked at, so no onset is given. It is over 1 at the plasmon, so no clear window, in which it would stay under 1, opens there.", "Between 0.5 and 5 eV, a small sphere of it in water absorbs with its most prominent peak at 1.57 eV, where its cross-section for each volume is 43 μm² per μm³ and ε is −3.7 + 3.9i. The sphere's plasmon needs ε₁ near −3.5 and a small ε₂."]}, "run_times": {"this_property": ["r²SCAN single point with independent-particle optics (4 atoms, 10×10×10 k-mesh, 58 bands, k·p interpolation between the k-points): 29 s on 4 vCPUs (AMD EPYC)."]}}